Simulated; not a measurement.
{"formula": "Ra2CaAmO6", "space_group": "P2_1/c", "property": "relaxed structure and formation energy", "method": {"name": "r²SCAN", "program": "dft", "known_error": "On compounds of Pa to Cm in our tests, with or without rVV10, it missed over 50 measured formation enthalpies by 0.07 to 0.08 eV per atom and 147 volumes by 2.2% on average."}, "notes": ["DFT took every step of the relaxation. No distortion of lower symmetry was looked for, except any that an order of spins or orbitals brings, so the crystal may be unstable against one.", "The values with spin–orbit coupling rest on a further run, with no atom moved and the spins started along c. All the others leave it out. With Pa to Cm we haven't tested the coupling's effect on the formation energy against measurement, and it can differ much between functionals and between programs.", "The hull is built from a list of measured and predicted phases of these elements, in the same method. Most of those were relaxed by a learned potential and then loosely by DFT, which in a few left the potential's cell as it was.", "In our tests the cohesive energies of Th to Cm missed by up to 1 eV per atom.", "The density takes Am's mass number as 243.", "A label such as O1 counts that element's sites, in the structure's order.", "The crystal's structure is within 0.1 Å of space group C2/m.", "Nearly all the compounds of Am and Ra from which the hull is built are copies of like elements' compounds, so a missing competing phase is likelier than usual.", "A partly filled 5f shell has several states in r²SCAN, and a calculation can end in one that is up to 0.1 eV per atom above the lowest, with another gap and another ranking of the magnetic orders. In our tests against measurement, r²SCAN bound trivalent americium too weakly, by about 0.8 eV for each Am atom, and tetravalent by 0.4. So it can make americium divalent where it really isn't.", "The moments on americium are the spins alone, without the orbital moment, which opposes the spin and is usually as large or larger. The real moments on americium, and their order, may be quite different, or they may vanish.", "Radium and americium have no stable isotopes, so this crystal is radioactive.", "r²SCAN can choose the wrong magnetic order, or give one to a crystal that really has none."], "caution": "Some of these results are doubtful; see the notes after them.", "structure": {"cell": {"a": 6.18, "b": 6.148, "c": 10.707, "beta": 125.26}, "sites": [["Ra", "4e", 0.2496, 0.0027, 0.75], ["Ca", "2a", 0, 0, 0], ["Am", "2d", 0.5, 0, 0.5], ["O", "4e", 0.2302, 0.0009, 0.2623], ["O", "4e", 0.2777, 0.7309, 0.0159], ["O", "4e", 0.285, 0.2593, 0.0159]], "relaxed_in": "r²SCAN", "before_relaxation": {"source": "a guess, made by putting other elements into another crystal's structure, with its cell estimated from like compounds, by learned potentials and a fit to DFT's volumes", "left_out_as_compressed": true, "compared_with": "the relaxed cell, which is over 3% larger"}}, "values": {"formation_energy_eV_per_atom": -2.829, "energy_above_hull_meV_per_atom": 0, "cohesive_energy_eV_per_atom": 5.26, "band_gap_eV": 0.58, "density_g_per_cm3": 8.31, "volume_Å3_per_atom": 16.61, "magnetic_order": "antiferromagnetic", "kind_of_order_is_decided_in_this_method": false, "net_moment_μB_per_formula_unit": 0.0, "formation_energy_with_spin_orbit_eV_per_atom": -2.916, "band_gap_with_spin_orbit_eV": 0.58, "dimensions_of_bonding": 3, "is_polar": false, "nearest_neighbours_Å": {"Am–O": 2.05, "Ca–O": 2.3, "Ra–O": 2.89}, "neighbours": {"Ra": "12 O at 2.89 to 3.29 Å [RaO₁₂ cuboctahedron]", "Ca": "6 O (2 at 2.30, 2 at 2.31 and 2 at 2.32 Å) [CaO₆ octahedron]", "Am": "6 O (2 at 2.05, 2 at 2.06 and 2 at 2.09 Å) [AmO₆ octahedron]", "O1": "1 Am at 2.09 Å, 1 Ca at 2.30 Å and 4 Ra at 2.89 to 3.29 Å", "O2": "1 Am at 2.05 Å, 1 Ca at 2.32 Å and 4 Ra at 2.98 to 3.22 Å", "O3": "1 Am at 2.06 Å, 1 Ca at 2.31 Å and 4 Ra at 2.97 to 3.22 Å"}, "shortest_distances_of_other_pairs_Å": {"Ra–Ca": 3.76, "Ra–Am": 3.76}, "lowest_mixture_of_other_formulas": [{"formula": "Ra3CaAm2O9", "space_group": "P-3m1", "share_of_atoms": 0.75, "formation_energy_eV_per_atom": -2.924, "structure_is_by_analogy": true}, {"formula": "RaO2", "space_group": "I4/mmm", "share_of_atoms": 0.15, "formation_energy_eV_per_atom": -1.966, "structure_is_by_analogy": true}, {"formula": "CaO", "space_group": "Fm-3m", "share_of_atoms": 0.1, "formation_energy_eV_per_atom": -3.219, "structure_is_from": "the Materials Project"}], "energy_above_that_mixture_meV_per_atom": -20}, "notes_on_the_results": {"notes": ["Through its 12 O, Ra shares faces with 6 Ra, 4 Ca and 4 Am, and corners with 12 Ra. Through its 6 O, Ca shares faces with 8 Ra, and corners with 6 Am. Through its 6 O, Am shares faces with 8 Ra, and corners with 6 Ca.", "The formation energy is relative to bcc Ra, fcc Ca, distorted double hcp Am (antiferromagnetic in r²SCAN, unlike the real metal) and O₂ molecules.", "No other structure of this formula was found to lie lower.", "The magnetic order is undecided, since the lowest states are too close to rank with confidence.", "The gap depends on the order: in r²SCAN and on the same k-points, another state, with a net moment of 3.0 μB per formula unit, has a gap that is 0.12 eV narrower.", "Whether the band gap is direct is left open, since the calculated cell, of 40 atoms, is nearly 2 copies of a smaller one, whose bands it folds together. r²SCAN puts the filled 5f levels of americium too high and the empty ones too low, so the real gap may be much wider than r²SCAN's, as it was by 1.5 to 2 eV in our tests of three dioxides.", "Spin–orbit coupling changes the gap by at most a third, and on average narrows the direct gaps by under a third of the least one, so the bands are taken not to be inverted by it. Its band edges weren't searched for again with spin–orbit coupling, so its gap with that may be too wide."]}, "run_times": {"relaxation_and_ground_state": ["r²SCAN single point (20 atoms, 36 k-points, spin-polarised): 3.1 min on 4 vCPUs (Intel Xeon).", "r²SCAN single point, 20 runs (spin-polarised): from 99 s (20 atoms, 36 k-points) to 10 min (40 atoms, 32 k-points, light settings) on 16 vCPUs (Intel Xeon), summing to 1.7 h.", "r²SCAN relaxation, 6 runs (spin-polarised): from 2.4 min (20 atoms, 120 k-points, 2 steps) to 17 min (40 atoms, 32 k-points, 15 steps) on 16 vCPUs (Intel Xeon), summing to 50 min.", "r²SCAN single point with band energies, 3 runs (40 atoms, spin-polarised): from 3.1 min (16 k-points, bands at 12 k-points) to 5.6 min (54 k-points, bands at 5 k-points) on 16 vCPUs (Intel Xeon), summing to 13 min.", "r²SCAN+SOC single point with band energies (40 atoms, 16 k-points, bands at 12 k-points): 34 min on 16 vCPUs (Intel Xeon).", "Together these used 53 vCPU-hours."]}}